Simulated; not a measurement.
{"formula": "Cu2S", "space_group": "Pn-3m", "property": "effective masses", "method": {"name": "r²SCAN without spin–orbit coupling or phonons, as the bare bands' conductivity masses, averaged over each edge's carriers at 300 K", "program": "The DFT code and BoltzTraP2 26.3.1", "known_error": "In our tests against HSE06 with spin–orbit coupling, r²SCAN's mean masses were 8% off for the electrons of 12 semiconductors and 13% off for the holes of nine, which were mostly too light."}, "notes": ["The distance to the next band is the least at one k-point, among the states within 0.1 eV of the edge.", "Spin–orbit coupling splits a degenerate valence top, and in our tests on nine cubic crystals made the holes' density-of-states mass 1.8 times lighter.", "The remaining notes are on the crystal's structure and ground state.", "r²SCAN puts Cu's and Ag's filled d levels too high, so such a compound's gap is typically 0.6 to 1.1 eV too narrow, and can close."], "caution": "The crystal's structure or ground state is in some doubt; see the notes after the results.", "values": {"electron_mass_mₑ": 0.27, "electron_density_of_states_mass_mₑ": 0.47, "effective_density_of_conduction_states_at_300_K_per_cm3": 8e+18, "conduction_bottom_at": "Γ", "distance_to_the_next_conduction_band_eV": 0.0, "hole_mass_mₑ": 2.6, "hole_density_of_states_mass_mₑ": 6.3, "effective_density_of_valence_states_at_300_K_per_cm3": 4e+20, "valence_top_at": "Γ", "distance_to_the_next_valence_band_eV": 0.0}, "measured": ["Measured on Cu2S (γ): hole mass 0.58 m_e (single crystal, 300 K, thermoelectric power).", "Measured on Cu2S (γ): hole mass 3 m_e (optical)."], "structure": {"origin_choice": 2, "cell": {"a": 4.907}, "sites": [["Cu", "4b", 0, 0, 0], ["S", "2a", 0.25, 0.25, 0.25]], "relaxed_in": "r²SCAN", "starting_structure": "a calculated one from the Open Quantum Materials Database"}, "ground_state": {"method": "r²SCAN", "program": "dft", "energy_above_hull_meV_per_atom": 101, "magnetic_order": "none"}, "notes_on_the_results": {"notes": ["Two bands meet at the conduction bottom, to within 5 meV.", "Three bands meet at the valence top, to within 5 meV.", "The remaining notes are on the crystal's structure and ground state.", "Another structure of this formula, one from the Materials Project in space group P2_1/c, lies 82 meV per atom below the crystal.", "Another structure of this formula, one from the Materials Project in space group P4_32_12, lies 76 meV per atom below the crystal."]}, "run_times": {"this_property": ["r²SCAN single point with band energies, 6 runs (6 atoms, 5×5×5 k-mesh): from 9 s (bands at 100 k-points) to 25 s (bands at 320 k-points) on 4 vCPUs (Intel Xeon), summing to 95 s.", "BoltzTraP2, band interpolation and Boltzmann transport (6 atoms, 5 bands, 278 irreducible k-points): 18 s on 4 vCPUs (AMD EPYC).", "Together these used 7.5 vCPU-minutes."]}}